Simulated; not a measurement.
{"formula": "MnSb2O6Te", "space_group": "C2/c", "property": "refractive index and optical absorption", "method": {"name": "r²SCAN+U by independent particles, moved to HSE06's gap, without excitons, local fields, phonons or spin–orbit coupling", "program": "dft", "known_error": "We have no test on magnets, and in our tests on 54 other crystals with direct gaps over 1.2 eV, it missed the refractive index measured below the gap by 3% on average."}, "notes": ["In a magnet one shift for all transitions is crude, and those within an ion's own shell, which colour many such crystals, are missing. If p, d or f levels of Sb and Te form a band edge, spin–orbit coupling mixes them, which can brighten a weak or forbidden transition, though not one that parity forbids, and can shrink the spread between polarisations.", "The onsets share the error of HSE06's gap. In our tests on eight chalcogenides of divalent manganese, HSE06 missed the measured gap by 0.3 eV on average, and was about 1 eV too narrow in the one oxide.", "The remaining notes are on the crystal's structure and ground state.", "In our tests on oxides, the gap in r²SCAN with a U missed measured ones by 0.5 eV on average, and was about as often too wide as too narrow.", "r²SCAN+U can choose the wrong magnetic order, or give one to a crystal that really has none."], "caution": "The crystal's structure or ground state is in some doubt; see the notes after the results.", "structure": {"cell": {"a": 9.243, "b": 5.922, "c": 11.147, "beta": 101.34}, "sites": [["Mn", "4c", 0.25, 0.25, 0], ["Sb", "8f", 0.12, 0.2226, 0.5814], ["O", "8f", 0.0576, 0.1506, 0.0741], ["O", "8f", 0.1555, 0.0098, 0.8052], ["O", "8f", 0.1937, 0.4263, 0.4448], ["Te", "4e", 0, 0.1949, 0.25]], "relaxed_in": "r²SCAN+U (U = 1.7 eV on Mn)", "starting_structure": "a calculated one from the Open Quantum Materials Database"}, "values": {"refractive_index_at_long_wavelengths": 2.18, "electronic_permittivity": 4.74, "refractive_index_at_589_nm": 2.25, "refractive_index_at_589_nm_by_polarisation": {"along b": 2.21, "at 37° from c": 2.24, "at 49° from a": 2.31}, "birefringence_at_long_wavelengths": 0.082, "birefringence_at_589_nm": 0.09, "abbe_number": 21, "onset_of_direct_absorption_at_1_per_μm_eV": 3.77, "onset_above_band_gap_eV": 0.55, "onset_of_direct_absorption_at_10_per_μm_eV": 4.57, "direct_absorption_at_589_nm_per_μm": 0, "efficiency_of_an_ideal_solar_cell_0.5_μm_thick_by_direct_absorption_percent": 1.2}, "ground_state": {"method": "r²SCAN+U", "program": "dft", "energy_above_hull_meV_per_atom": 194, "magnetic_order": "antiferromagnetic"}, "notes_on_the_results": {"notes": ["Every transition is moved up by 0.84 eV, which makes the least direct gap 3.25 eV, as in HSE06. The band gap in HSE06 is 3.22 eV, and without phonons nothing is absorbed between the two.", "The transition across r²SCAN+U's least direct gap is weak: its Kane energy 2|p|²/m is 0.12 eV, as a mean over polarisations. Several states lie at each end, and the Kane energy is summed over those at one end. The first transition at that point whose mean Kane energy is 1 eV or more lies 1.27 eV higher.", "Direct absorption that is under 1 per μm, but can still matter in a thick piece, begins at the least direct gap of 3.25 eV.", "Some polarisation reaches 1 per μm at 3.63 eV, and at 4.00 eV all of them do, a spread of 0.37 eV. The first polarisation lies at 7° from c and the last at 41° from a, 67° apart. In between, the strongest absorption falls back to 1.3 per μm, at 3.86 eV.", "Up to 10 eV, the mean ε₂, smoothed, has a peak of 7.1 at 7.4 eV.", "The remaining notes are on the crystal's structure and ground state.", "The crystal's relaxation moved far from the starting structure."]}, "run_times": {"this_property": ["HSE06 single point with band energies (40 atoms, 18 k-points, bands at 7 k-points, spin-polarised): 1.7 min on 32 vCPUs (AMD EPYC).", "r²SCAN+U single point with independent-particle optics, 2 runs (40 atoms, 72 k-points, spin-polarised): 2.0 min (1 k-point for the optics, 78 empty bands) and 82 min (145 empty bands) on 16 vCPUs (AMD EPYC).", "Together these used 23 vCPU-hours."]}}